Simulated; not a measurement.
{"formula": "ZrIr2Pd", "space_group": "P4/mmm", "property": "relaxed structure and formation energy", "method": {"name": "r²SCAN", "program": "dft", "known_error": "On alloys and other crystals with few anions or none in our tests, it missed measured formation enthalpies by 0.05 eV per atom and volumes by 1.5% on average. Its competing phases and elements may have used any of our builds. Put on one zero, their energies agreed within 0.13 meV per atom in nine of ten, but about one magnetic run in fifty ended in another state."}, "notes": ["A learned potential took the relaxation's first steps, and DFT finished it. No distortion of lower symmetry was looked for, except any that an order of spins or orbitals brings, so the crystal may be unstable against one.", "The values with spin–orbit coupling rest on a further run, with no atom moved. All the others leave it out.", "The hull is built from a list of measured and predicted phases of these elements, in the same method. Most of those were relaxed by a learned potential and then loosely by DFT, which in a few left the potential's cell as it was.", "In our tests the cohesive energies of 22 transition metals missed by 0.4 eV per atom on average, and a compound carries its elements' errors in proportion.", "The states at the Fermi level are averaged over about 0.1 eV.", "The formation energy is relative to ω-Zr (lower in r²SCAN than its usual form), fcc Ir and fcc Pd (ferromagnetic in r²SCAN, unlike the real metal; the moments lower that metal by about 10 meV per Pd atom).", "Our list of phases has no other structure of this formula, so none was compared."], "values": {"formation_energy_eV_per_atom": -0.729, "energy_above_hull_meV_per_atom": 88, "cohesive_energy_eV_per_atom": 6.74, "band_gap_eV": 0.0, "states_at_fermi_level_per_eV_per_atom": 0.61, "unenhanced_sommerfeld_coefficient_mJ_per_K2_per_mol_of_atoms": 1.43, "density_g_per_cm3": 15.49, "volume_Å3_per_atom": 15.6, "magnetic_order": "none", "formation_energy_with_spin_orbit_eV_per_atom": -0.724, "band_gap_with_spin_orbit_eV": 0.0, "states_at_fermi_level_with_spin_orbit_per_eV_per_atom": 0.59, "dimensions_of_bonding": 3, "is_polar": false, "nearest_neighbours_Å": {"Ir–Pd": 2.8, "Zr–Ir": 2.8}, "neighbours": {"Zr": "8 Ir at 2.80 Å and 4 Pd at 2.82 Å [cuboctahedron]", "Ir": "4 Zr at 2.80 Å, 4 Pd at 2.80 Å and 4 Ir at 2.82 Å [cuboctahedron]", "Pd": "8 Ir at 2.80 Å and 4 Zr at 2.82 Å [cuboctahedron]"}, "shortest_distances_of_other_pairs_Å": {"Zr–Zr": 3.91, "Pd–Pd": 3.91}, "lowest_mixture_of_other_formulas": [{"formula": "ZrIr3", "space_group": "Pm-3m", "share_of_atoms": 0.667, "formation_energy_eV_per_atom": -0.802, "structure_is_from": "the Materials Project"}, {"formula": "ZrPd3", "space_group": "P6_3/mmc", "share_of_atoms": 0.333, "formation_energy_eV_per_atom": -0.847, "structure_is_from": "the Materials Project"}], "energy_above_that_mixture_meV_per_atom": 88}, "structure": {"cell": {"a": 3.993, "c": 3.914}, "sites": [["Zr", "1a", 0, 0, 0], ["Ir", "2e", 0, 0.5, 0.5], ["Pd", "1c", 0.5, 0.5, 0]], "relaxed_in": "r²SCAN", "before_relaxation": {"source": "a calculated one from the Alexandria database", "space_group": "P4/mmm", "cell": {"a": 4.015, "c": 3.963}, "sites": [["Zr", "1a", 0, 0, 0], ["Ir", "2e", 0, 0.5, 0.5], ["Pd", "1c", 0.5, 0.5, 0]]}}, "notes_on_the_results": {"notes": ["No lower state came from starting with parallel or opposed spins."]}, "run_times": {"relaxation_and_ground_state": ["The learned potential PET-MAD, first guess at the structure, which DFT may not use (4 atoms): 12 s on 4 vCPUs (Intel Xeon).", "r²SCAN single point, 13 runs: from 5 s (4 atoms, 500 k-points, light settings) to 19 s (8 atoms, 300 k-points, spin-polarised, light settings) on 4 vCPUs (Intel Xeon), summing to 2.3 min.", "r²SCAN relaxation (4 atoms, 588 k-points, 5 steps): 11 s on 4 vCPUs (Intel Xeon).", "r²SCAN relaxation (4 atoms, 3,380 k-points, 4 steps): 7 s on 16 vCPUs (AMD EPYC).", "r²SCAN single point with band energies (4 atoms, 686 k-points, bands at 307 k-points): 20 s on 4 vCPUs (Intel Xeon).", "r²SCAN single point with density of states (4 atoms, 2,304 k-points): 19 s on 4 vCPUs (Intel Xeon).", "r²SCAN+SOC single point with density of states (4 atoms, 2,304 k-points): 15 s on 16 vCPUs (AMD EPYC).", "Together these used 19 vCPU-minutes."]}}